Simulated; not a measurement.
{"formula": "HfSnF6", "space_group": "P2/c", "property": "relaxed structure and formation energy", "method": {"name": "r²SCAN+rVV10", "program": "dft", "known_error": "On layered crystals in our tests, it missed measured formation enthalpies by 0.08 eV per atom and volumes by 1.9% on average; but in 131 F-rich crystals, r²SCAN+rVV10, mostly without a U, made every volume smaller than the measured one, by 6% on average. Its competing phases and elements may have used any of our builds. Put on one zero, their energies agreed within 0.13 meV per atom in nine of ten, but about one magnetic run in fifty ended in another state."}, "notes": ["A learned potential took the relaxation's first steps, and DFT finished it. No distortion of lower symmetry was looked for, except any that an order of spins or orbitals brings, so the crystal may be unstable against one.", "The values with spin–orbit coupling rest on a further run, with no atom moved. All the others leave it out.", "The hull is built from a list of measured and predicted phases of these elements, in the same method. Most of those were relaxed by a learned potential and then loosely by DFT, which in a few left the potential's cell as it was.", "In our tests the cohesive energies of 22 transition metals missed by 0.4 eV per atom on average, and a compound carries its elements' errors in proportion.", "A label such as F1 counts that element's sites, in the structure's order.", "The formation energy is relative to hcp Hf, grey Sn and F₂ molecules.", "The gap of a halide in r²SCAN+rVV10 is typically 25 to 35% too narrow, by our tests."], "caution": "Some of these results are doubtful; see the notes after them.", "structure": {"cell": {"a": 6.585, "b": 5.128, "c": 7.276, "beta": 119.88}, "sites": [["Hf", "2e", 0, 0.0206, 0.25], ["Sn", "2f", 0.5, 0.5297, 0.25], ["F", "4g", 0.1072, 0.1939, 0.0266], ["F", "4g", 0.2343, 0.3066, 0.4151], ["F", "4g", 0.3067, 0.1682, 0.81]], "relaxed_in": "r²SCAN+rVV10", "before_relaxation": {"source": "a guess, made by putting other elements into another crystal's structure, and relaxing or resizing it with learned potentials", "space_group": "P2/c", "cell": {"a": 6.595, "b": 5.257, "c": 7.312, "beta": 120.46}, "sites": [["Hf", "2e", 0, 0.0175, 0.25], ["Sn", "2f", 0.5, 0.531, 0.25], ["F", "4g", 0.1132, 0.1852, 0.0346], ["F", "4g", 0.2401, 0.2933, 0.4186], ["F", "4g", 0.2977, 0.1837, 0.8108]]}}, "values": {"formation_energy_eV_per_atom": -3.493, "energy_above_hull_meV_per_atom": 0, "cohesive_energy_eV_per_atom": 5.43, "band_gap_eV": 4.42, "gap_is_direct": true, "least_direct_gap_eV": 4.42, "density_g_per_cm3": 6.41, "volume_Å3_per_atom": 13.31, "magnetic_order": "none", "formation_energy_with_spin_orbit_eV_per_atom": -3.485, "band_gap_with_spin_orbit_eV": 4.37, "least_direct_gap_with_spin_orbit_eV": 4.37, "dimensions_of_bonding": 2, "is_polar": false, "nearest_neighbours_Å": {"Hf–F": 2.03, "Sn–F": 2.18}, "neighbours": {"Hf": "8 F (2 at 2.03, 4 at 2.08 and 2 at 2.25 Å)", "Sn": "8 F (4 at 2.18 to 2.34 and 4 at 2.81 to 2.85 Å) [2 more F at 3.35 Å]", "F1": "2 Hf at 2.08 and 2.25 Å (114° apart) and 1 Sn at 2.85 Å", "F2": "1 Hf at 2.03 Å and 2 Sn at 2.34 and 2.81 Å", "F3": "1 Hf at 2.08 Å and 1 Sn at 2.18 Å (Hf–F–Sn 153°)"}, "shortest_distances_of_other_pairs_Å": {"Hf–Hf": 3.64, "Sn–Sn": 3.65}, "lowest_mixture_of_other_formulas": [{"formula": "HfF4", "space_group": "P2_1/c", "share_of_atoms": 0.625, "formation_energy_eV_per_atom": -4.119, "structure_is_by_analogy": true}, {"formula": "SnF2", "space_group": "Pbcn", "share_of_atoms": 0.375, "formation_energy_eV_per_atom": -2.446, "structure_is_from": "our own calculations"}], "energy_above_that_mixture_meV_per_atom": -1}, "notes_on_the_results": {"notes": ["Through its 8 F, Hf shares edges with 2 Hf and 2 Sn, and corners with 6 Sn. Through its 8 F, Sn shares edges with 2 Hf and 2 Sn, and corners with 6 Hf.", "The strongest bonds, judged by their lengths, form layers, and the shortest contact between those is Sn–F at 2.81 Å.", "The HfF₄ in the mixture lies 9 meV per atom below a measured form, which is in space group C2/c (COD 1539700).", "The SnF₂ in the mixture lies 5 meV per atom below a measured form, which is in space group C2/c (COD 1523455).", "Learned potentials relaxed some other structures of this formula and put them higher, and DFT didn't calculate them, so one may still be lower.", "No moments survive from a start with parallel spins.", "The band gap is direct, at the zone-boundary point k = (0.5, 0.5, 0). Here k is in the reciprocal axes of the conventional cell."]}, "run_times": {"relaxation_and_ground_state": ["The learned potential PET-MAD, first guess at the structure, which DFT may not use (16 atoms): 16 s on 4 vCPUs (AMD EPYC).", "r²SCAN+rVV10 single point, 2 runs (16 atoms): 10 s (30 k-points) and 18 s (48 k-points, spin-polarised) on 4 vCPUs (AMD EPYC).", "r²SCAN+rVV10 relaxation, 2 runs (16 atoms): 12 s (180 k-points, 2 steps) and 15 s (48 k-points, 9 steps) on 16 vCPUs (AMD EPYC).", "r²SCAN+rVV10 single point with band energies, 2 runs (16 atoms, 48 k-points): 6 s (bands at 38 k-points) and 9 s (bands at 103 k-points) on 16 vCPUs (AMD EPYC).", "r²SCAN+rVV10 single point with band energies (16 atoms, 48 k-points, bands at 22 k-points): 17 s on 4 vCPUs (AMD EPYC).", "r²SCAN+rVV10+SOC single point with band energies (16 atoms, 30 k-points, bands at 11 k-points): 11 s on 16 vCPUs (AMD EPYC).", "Together these used 18 vCPU-minutes."]}}